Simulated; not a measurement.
{"formula": "YScMg2", "space_group": "P4/mmm", "property": "magnetic moments under pressure", "method": {"name": "r²SCAN, from cells of slightly less and more volume with the shape and atoms relaxed, at 0 K", "program": "dft", "known_error": "In our tests of r²SCAN on three strongly magnetic metals, the net moment's fall with pressure was within 12% of the measured one in two of them, but three times too small in YFe₂, and in 29 crystals whose d ln m/d ln V was 1 or more, another meta-GGA found no magnetic order in half, and typically differed by a factor of two in the rest."}, "caution": "Some of these results are doubtful; see the notes after them.", "values": {"log_moment_slope_with_log_volume": null, "hydrostatic_bulk_modulus_GPa": null}, "structure": {"cell": {"a": 3.7, "c": 7.458}, "sites": [["Y", "1a", 0, 0, 0], ["Sc", "1b", 0, 0, 0.5], ["Mg", "2h", 0.5, 0.5, 0.2699]], "relaxed_in": "r²SCAN", "starting_structure": "a calculated one from the Alexandria database"}, "ground_state": {"method": "r²SCAN", "program": "dft", "energy_above_hull_meV_per_atom": 12, "magnetic_order": "ferromagnetic", "kind_of_order_is_decided_in_this_method": false}, "notes_on_the_results": {"notes": ["Under pressure the cell's shape doesn't follow smoothly, so the numbers that follow may be far off, and don't count as results. With 2% less and more volume (steps of 0.02 in ln V), and the shape and atoms relaxed, in the same magnetic order, the pressure changes by +0.99 and −0.98 GPa, which is a bulk modulus of 49.0 GPa. Each 1% of volume changes a by 0.50% and c by −0.01%. The integral of the spin density's size, which is 0.16 μB per atom, changes by −62.11% when squeezed and by +7.04% when stretched. Those make no single slope, as where the spin state changes. The squeezed side alone gives a d ln m/d ln V of 31.05 and the stretched side 3.52, and neither counts as a result.", "The remaining notes are on the crystal's structure and ground state.", "The magnetic order is undecided, since the lowest states are too close to rank with confidence. DFT often gives a metal weak moments that the real one lacks, so this one's may not be real."]}, "run_times": {"this_property": ["r²SCAN relaxation in a fixed cell, 7 runs (4 atoms, 1,944 k-points, spin-polarised): from 19 s to 50 s (both of those: 3 steps) on 16 vCPUs, summing to 4.1 min."]}}